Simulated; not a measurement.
{"formula": "Sc3Cu2Zn7", "space_group": "R-3m", "property": "optical response and colour of a metal", "method": {"name": "r²SCAN", "program": "dft", "known_error": "In our tests on 21 metals, its reflectance near 633 nm missed the measured one by 4 percentage points in the median, but by 19 to 28 in copper, TiN and AuAl₂, and in an earlier test by 38 in VN."}, "notes": ["The spectrum is that of independent particles, without local fields or spin–orbit coupling. The free electrons' damping isn't calculated, but taken as 0.1 eV. The transitions between bands are smeared by 0.1 eV, and their lifetimes, which would smooth peaks and dips, are left out.", "A reflectance is a flat surface's at normal incidence, and the colour is that of its mirror reflection in daylight. They and ε are means over polarisations. The film is free-standing and has that mean ε, and the sunlight is AM1.5G. The sphere is far smaller than the wavelength, and a value for a range is a mean over photon energy.", "The lowest plasmon is taken as the first energy at which ε₁ rises through zero with an ε₂ under 2, or under 5 if that zero is sharp. The strongest peak of energy loss can lie far higher. Over 8 eV ε₁ often grazes zero, so the plasmon can be many eV wide, and another zero could have counted. Its energy hasn't been tested against measurement."], "values": {"unscreened_plasma_energy_of_free_electrons_eV": 4.94, "least_unscreened_plasma_energy_over_polarisations_eV": 4.64, "polarisation_of_plasmon_and_onset": "none, as they are those of the mean ε", "lowest_plasmon_eV": 12.85, "interband_onset_eV": null, "reflectance_percent": {"450 nm": 40, "550 nm": 43, "633 nm": 61, "650 nm": 63}, "permittivity_at_633_nm": {"ε1": -6.7, "ε2": 8.6}, "interband_ε2": {"0.5 eV": 87, "0.75 eV": 50, "1 eV": 28, "1.25 eV": 19, "1.5 eV": 14, "2 eV": 8.1, "3 eV": 11, "5 eV": 11}, "plasmonic_quality_−ε1/ε2_at_633_nm": 0.78, "colour_CIELAB": {"L*": 74, "a*": 11, "b*": 8, "C*": 14}, "sunlight_absorbed_by_an_opaque_piece_percent": 35, "daylight_through_a_10_nm_film_percent": 46, "width_of_hyperbolic_range_eV": 0.0, "absorption_of_a_small_sphere_in_water_um2_per_um3": {"400 to 700 nm": 24, "700 to 1350 nm": 4.7}, "mean_interband_ε2_from_800_to_2500_nm": 35}, "structure": {"cell": {"a": 5.131, "c": 24.672}, "sites": [["Sc", "3a", 0, 0, 0], ["Sc", "6c", 0, 0, 0.1421], ["Cu", "6c", 0, 0, 0.3343], ["Zn", "3b", 0, 0, 0.5], ["Zn", "18h", 0.1642, 0.8358, 0.2517]], "relaxed_in": "r²SCAN", "starting_structure": "a calculated one from the Alexandria database"}, "ground_state": {"method": "r²SCAN", "program": "dft", "energy_above_hull_meV_per_atom": 24, "magnetic_order": "none"}, "notes_on_the_results": {"notes": ["The free electrons' plasma energy is 4.94 eV (5.1 across c and 4.6 along c). The mean ε₁ first rises through zero at 2.38 eV, but with an ε₂ of 8.4 that is too damped to count as a plasmon. The lowest zero that is sharp, or has little loss, is the plasmon at 12.85 eV.", "Up to 8 eV, the mean ε₂ of the transitions between bands has a local peak of 16 at 4.4 eV. It is already over 1 at 0.3 eV, the lowest energy that is looked at, so no onset is given. A clear window, in which it stays under 1 just above the plasmon, is looked for only where the plasmon lies under 5 eV.", "At 633 nm, depending on the polarisation, it reflects 59% across c and 65% along c, a contrast of 6 points.", "Between 0.5 and 5 eV, a small sphere of it in water absorbs with its most prominent peak at 2.20 eV, where its cross-section for each volume is 31 μm² per μm³ and ε is −3.3 + 7.3i for the polarisation that absorbs most. By 5 eV that cross-section has risen further, to 46. The sphere's plasmon needs ε₁ near −3.5 and a small ε₂.", "From 2.36 eV to 2.43 eV, ε₁ is negative for one polarisation and positive for another. But to count as hyperbolic it has to be larger in size than ε₂ in both, and no such range is 0.05 eV wide. Within that stretch it comes nearest at 2.39 eV, where ε is 0.25 + 8.5i across c and −0.34 + 8.5i along c."]}, "run_times": {"this_property": ["r²SCAN single point with independent-particle optics (12 atoms, 392 k-points, 153 bands, k·p interpolation between the k-points): 2.0 min on 4 vCPUs (AMD EPYC)."]}}